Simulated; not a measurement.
{"formula": "NaAg5F6", "space_group": "C2/m", "property": "band gap", "method": {"name": "HSE06, without phonons or spin–orbit coupling, but for the values that name the coupling", "program": "dft", "known_error": "In our tests on 80 compounds of Cu or Ag, HSE06 missed the measured gap by 0.35 eV on average, and was usually too narrow."}, "values": {"band_gap_eV": 1.67, "gap_type": "direct", "valence_top_at": "Γ", "conduction_bottom_at": "Γ", "least_direct_gap_eV": 1.67, "band_gap_with_spin_orbit_eV": 1.64}, "structure": {"cell": {"a": 6.304, "b": 9.819, "c": 5.703, "beta": 106.36}, "sites": [["Na", "2a", 0, 0, 0], ["Ag", "2d", 0, 0.5, 0.5], ["Ag", "4g", 0, 0.3497, 0], ["Ag", "4h", 0, 0.1895, 0.5], ["F", "4i", 0.2167, 0, 0.7299], ["F", "8j", 0.2283, 0.1583, 0.2234]], "relaxed_in": "r²SCAN", "starting_structure": "a calculated one from the Alexandria database"}, "ground_state": {"method": "r²SCAN", "program": "dft", "energy_above_hull_meV_per_atom": 14, "band_gap_eV": 0.36, "magnetic_order": "none"}, "notes_on_the_results": {"notes": ["The gap with spin–orbit coupling is HSE06's, less the 0.03 eV that the coupling takes from the gap in r²SCAN on this structure."]}, "run_times": {"this_property": ["HSE06 single point with band energies (12 atoms, 105 k-points, bands at 7 k-points): 33 s on 16 vCPUs (Intel Xeon).", "r²SCAN+SOC single point with band energies (12 atoms, 96 k-points, with a search for the band edges over many further k-points): 18 s on 16 vCPUs (Intel Xeon).", "Together these used 14 vCPU-minutes.", "Of these, the runs added for a study of the band edges with spin–orbit coupling (methods run: r²SCAN+SOC) used 4.8 vCPU-minutes.", "A calculation may also rest on runs that weren't added for it."]}}